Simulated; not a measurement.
{"material": "amorphous Ag₁₁Te₈₉", "family": "infrared chalcogenide glasses", "design": {"base": "Te", "second": "Ag", "second_percent": 11, "third": null, "third_percent": 0, "fourth": null, "fourth_percent": 0}, "nominal_atomic_percent": {"Ag": 11.0, "Te": 89.0}, "method": "One cell of this glass, which learned potentials quenched from the melt and DFT then relaxed. One cell's values scatter about the glass's. The melts were cooled under a load, which was chosen to bring six trial glasses near their measured densities. So fast a quench leaves more disorder than a real glass has, and the composition may really crystallise or unmix. VASP then calculated the cells in r²SCAN+rVV10 at one k-point, without spin. A cell counts as relaxed if no force is over 0.15 eV/Å. A learned potential proposes how the ions follow a strain or a field, and directions in which it slides are pinned. That can leave one cell's modulus a fifth too high. The moduli are Voigt's averages, an upper bound. Neighbours are counted within 0.4 Å of the sum of their covalent radii but not across four-membered rings, and their means are over the atoms. The mean bond length averages each kind of bond's median. The formation energy is from the elements' crystals and molecules, whose runs had their own cutoff and k-meshes, with no correction. The electrons' responses are plain r²SCAN's. The spectrum is of independent electrons on a finer mesh, with the empty bands raised by HSE06's shift. Tauc's line is fitted where α is 100,000 to 400,000 per cm. The index is at 1550 nm, from that spectrum alone. The index leaves out the defects' absorption, below the Tauc gap or under 0.25 eV in r²SCAN. A nearly gapless cell's index can be a fifth from the others'.", "check_against_measurements": {"summary": "Against measurements on chalcogenide films and glasses, this method's mean error, and its root-mean-square error in a change, were: density 3% low and 4% (32 cases, and 1 with no value); Young's modulus 14% low and 20% (32 cases); index 7% high and 11% (18 cases); dielectric constant κ 4% high and 24% (8 cases, and 2 with no value); Tauc gap 22% low and 29% (27 cases). Over amorphous materials of all sorts, they were 1% high and 2% for 50 bond lengths, and 1% high and 13% for 53 coordination numbers. Between like materials the Tauc gap did no better than predicting no change. There were too few cases to judge dielectric constant κ. No formation energy or thermal conductivity was compared.", "properties": {"density": {"bar": "met", "least_change_taken_as_resolved": "10%"}, "Young's modulus": {"bar": "missed, with an error in a change of 20%, against a bar of 13% and 44% for predicting no change", "least_change_taken_as_resolved": "22%"}, "refractive index": {"bar": "missed, with an error in a change of 11%, against a bar of 3.5% and 22% for predicting no change", "least_change_taken_as_resolved": "13%"}, "mean bond length": {"bar": "missed, with an error in a change of 2.7% among films, against a bar of 2% and 22% for predicting no change", "least_change_taken_as_resolved": "4%"}, "mean coordination number": {"bar": "missed, with an error in a change of 13% (15% among films), against a bar of 10% and 69% for predicting no change", "least_change_taken_as_resolved": "17%"}}, "failed": {"Tauc gap, between like materials": "an error in a change of 29%, against a bar of 9% and 24% for predicting no change"}}, "atoms_in_the_cell": {"Ag": 12, "Te": 91}, "density_g_per_cm3": 6.255, "youngs_modulus_gpa": 25.086, "mean_coordination": 3.204, "mean_bond_length_angstrom": 2.906, "formation_energy_ev_per_atom": 0.095, "refractive_index": 5.734, "bulk_modulus_gpa": 22.873, "shear_modulus_gpa": 9.523, "hse06_gap_between_levels_at_gamma_ev": 0.36, "failures": ["It gave no response to a field. Its gap in r²SCAN is under 0.25 eV, which is too narrow for a finite field."], "structure_from_the_learned_potential": {"cubic_cell_side_angstrom": 14.9, "positions_angstrom": {"Ag": [[7.879, 3.117, 9.812], [11.141, 13.386, 7.205], [0.511, 8.815, 3.973], [13.721, 5.824, 13.026], [10.921, 0.591, 14.402], [1.361, 0.445, 11.273], [9.33, 7.167, 3.537], [2.894, 4.243, 0.272], [11.696, 11.071, 2.699], [6.76, 5.588, 11.131], [3.609, 6.72, 5.445], [6.213, 0.473, 3.603]], "Te": [[1.037, 10.773, 1.817], [0.227, 3.311, 1.284], [3.948, 1.973, 6.284], [14.766, 9.641, 14.442], [9.429, 5.585, 12.094], [11.762, 12.478, 11.226], [14.435, 4.552, 10.477], [13.699, 12.554, 6.619], [10.256, 4.87, 9.471], [2.367, 7.824, 14.879], [0.73, 0.645, 0.557], [14.46, 0.005, 4.928], [12.89, 9.695, 4.747], [3.386, 6.611, 10.056], [13.216, 7.178, 0.68], [13.453, 10.041, 8.164], [8.156, 6.64, 7.387], [9.764, 0.053, 5.202], [12.349, 11.316, 14.843], [7.18, 8.299, 14.496], [10.039, 4.469, 6.18], [1.995, 2.651, 9.696], [5.727, 4.818, 14.391], [8.22, 12.719, 14.84], [6.223, 4.967, 8.447], [11.857, 2.197, 5.56], [4.627, 14.641, 13.652], [3.121, 1.374, 3.469], [6.6, 14.356, 7.651], [9.196, 5.228, 1.571], [10.268, 0.376, 9.146], [3.156, 11.379, 11.576], [11.027, 8.695, 13.875], [5.836, 11.895, 13.171], [9.395, 14.295, 12.473], [1.122, 8.132, 10.694], [14.365, 11.322, 10.567], [3.148, 12.847, 0.379], [11.977, 4.642, 1.549], [5.479, 7.142, 1.987], [1.546, 9.435, 8.157], [4.74, 13.085, 2.707], [8.681, 10.094, 12.778], [4.078, 12.439, 7.919], [2.568, 1.842, 13.603], [9.122, 2.972, 3.235], [13.54, 1.736, 11.443], [12.519, 7.987, 11.639], [4.974, 3.442, 12.038], [7.905, 1.226, 1.35], [10.59, 9.438, 9.488], [1.091, 3.437, 4.05], [3.54, 5.261, 2.887], [5.354, 7.697, 12.441], [2.132, 13.704, 4.293], [9.468, 9.471, 2.009], [5.804, 10.568, 9.213], [7.175, 13.188, 5.178], [12.541, 3.288, 13.795], [0.842, 6.672, 2.22], [9.401, 9.979, 5.467], [0.955, 12.964, 12.762], [6.41, 2.847, 5.169], [0.289, 6.837, 6.482], [9.33, 11.382, 7.853], [10.151, 13.486, 2.727], [2.252, 4.665, 6.7], [13.926, 12.863, 1.938], [4.224, 8.137, 7.87], [7.184, 1.563, 11.992], [5.561, 2.738, 1.314], [0.746, 1.345, 7.249], [6.81, 6.872, 4.831], [0.323, 13.759, 8.842], [3.808, 13.852, 10.38], [1.682, 5.825, 13.106], [7.191, 11.172, 2.217], [1.982, 10.783, 5.392], [4.647, 1.846, 9.168], [12.494, 1.79, 8.279], [12.051, 0.445, 1.949], [12.873, 5.899, 8.664], [8.334, 1.764, 7.349], [9.699, 2.954, 13.022], [3.715, 9.106, 3.917], [6.504, 9.656, 5.186], [11.444, 7.3, 5.364], [13.095, 14.201, 12.991], [13.597, 5.434, 4.59], [8.094, 8.471, 10.509], [7.146, 12.578, 10.746]]}}, "structure_relaxed_by_dft": {"cubic_cell_side_angstrom": 15.075, "positions_angstrom": {"Ag": [[7.722, 3.12, 9.901], [11.406, 13.582, 7.635], [0.609, 8.949, 4.477], [13.743, 6.041, 13.535], [10.599, 14.953, 14.106], [1.481, 0.44, 11.405], [9.549, 6.979, 3.629], [2.565, 4.312, 0.367], [11.908, 11.434, 2.538], [6.886, 5.591, 11.187], [3.219, 6.837, 5.486], [5.958, 0.399, 3.682]], "Te": [[0.833, 11.313, 1.892], [0.107, 3.227, 1.526], [4.047, 1.9, 6.406], [14.87, 9.77, 14.847], [9.505, 5.392, 12.331], [12.22, 12.569, 11.287], [14.975, 4.551, 10.434], [13.796, 12.316, 6.834], [10.346, 4.826, 9.751], [2.196, 7.967, 0.212], [1.177, 0.667, 0.896], [14.515, 14.745, 4.617], [13.084, 10.055, 4.647], [3.474, 6.54, 10.249], [13.2, 7.508, 0.961], [13.667, 10.038, 8.497], [8.364, 6.739, 7.372], [10.018, 0.119, 5.363], [12.289, 11.386, 14.873], [7.297, 8.197, 14.628], [10.111, 4.877, 6.11], [1.94, 2.596, 9.57], [5.551, 4.874, 14.635], [8.415, 12.803, 14.909], [6.386, 5.056, 8.433], [12.112, 2.176, 5.008], [4.804, 14.826, 13.825], [3.148, 1.357, 3.673], [6.761, 14.706, 7.762], [9.22, 5.208, 1.522], [11.069, 0.726, 9.388], [3.305, 11.64, 11.687], [11.061, 8.879, 14.155], [6.125, 12.163, 13.273], [9.501, 14.589, 11.557], [1.268, 8.145, 10.94], [14.767, 11.371, 10.892], [3.144, 13.182, 0.36], [11.976, 4.777, 1.519], [5.416, 7.106, 2.123], [1.653, 9.333, 8.337], [4.871, 13.148, 2.703], [8.568, 9.921, 12.818], [4.274, 12.965, 8.026], [2.73, 1.945, 13.715], [9.015, 2.967, 3.316], [13.94, 1.807, 11.545], [12.448, 7.82, 11.789], [5.019, 3.47, 12.257], [7.756, 1.262, 1.417], [10.591, 9.551, 9.629], [1.007, 3.468, 4.31], [3.389, 5.337, 3.072], [5.397, 7.578, 12.571], [2.087, 13.656, 4.315], [9.701, 9.65, 2.507], [5.624, 10.763, 9.191], [7.341, 13.543, 5.283], [12.795, 3.369, 13.974], [0.568, 6.864, 2.481], [9.414, 10.429, 5.392], [1.119, 13.085, 12.913], [6.523, 2.73, 5.114], [0.402, 6.966, 6.691], [9.412, 11.664, 8.157], [10.261, 13.753, 2.851], [2.379, 4.449, 6.899], [13.92, 13.43, 1.601], [4.223, 7.934, 7.941], [7.36, 1.541, 12.102], [5.418, 2.772, 1.395], [0.52, 0.852, 7.018], [6.875, 7.069, 4.728], [0.229, 13.822, 8.917], [4.055, 14.217, 10.642], [1.444, 6.051, 13.409], [7.404, 11.347, 2.082], [2.221, 10.955, 5.647], [4.717, 1.926, 9.36], [13.199, 2.488, 7.49], [11.738, 0.564, 1.462], [12.837, 6.097, 9.371], [8.913, 1.701, 7.806], [10.088, 2.793, 13.286], [3.641, 9.213, 3.922], [6.606, 9.87, 5.111], [11.673, 7.593, 5.364], [13.26, 14.489, 13.0], [13.819, 5.588, 4.661], [8.168, 8.306, 10.506], [7.546, 12.319, 10.529]]}}, "run_times": ["melt and quench on the learned potential PET-MAD-S 1.6 (with VASP's single points, to correct its pressure), 6 runs (97 to 104 atoms): 3,930 to 8,994 s each on 4 vCPUs (AMD EPYC).", "r²SCAN+rVV10 relaxation in VASP, 6 runs (97 to 104 atoms): 913 to 2,766 s each on 16 vCPUs (AMD EPYC, Intel Xeon).", "a step, with no result, 4 runs: 108 to 148 s each on 16 vCPUs (AMD EPYC, Intel Xeon).", "r²SCAN+rVV10 elastic constants in VASP, 6 runs (97 to 104 atoms): 1,343 to 3,083 s each on 16 vCPUs (AMD EPYC, Intel Xeon).", "HSE06 levels in VASP, 4 runs (97 to 104 atoms): 203 to 461 s each on 16 vCPUs (AMD EPYC, Intel Xeon).", "r²SCAN optical spectrum in VASP, 4 runs (97 to 104 atoms): 929 to 1,121 s each on 16 vCPUs (AMD EPYC)."]}